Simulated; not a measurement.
{"formula": "ZnPt2AuO6", "space_group": "Cmmm", "property": "orbital make-up of the electronic states", "method": {"name": "r²SCAN, with Löwdin's projections of the states", "program": "our DFT code", "known_error": "In our tests on 61 crystals, our DFT code and VASP agreed within 0.05 eV on a centre and 1 point on a share nine times in ten, but another choice of orbitals often changes a share by 10 to 60% of itself, and typically moves a centre by 0.1 eV, or by 0.3 for an early metal's d and 0.7 for a metal's p."}, "notes": ["Our DFT code projects the states on free atoms' orbitals, made orthogonal by Löwdin's method, and our own script averages over energy, so counts and shares are approximate.", "A shell's centre is the mean energy of the middle 80% of its filled states, over all its element's atoms, and its marks are the means around their 10% and 90% points. Its count includes its share of the bonds, so a formally empty shell has one too.", "What a shell has below the lowest energy that is counted, as in the 2s bands of N, O and F, is left out, so its count can be short.", "In our tests against measurement (in arXiv:1505.05245 and arXiv:2007.11150), r²SCAN put the d states of Zn and Cd 1.6 to 3.2 eV too high.", "Energies are from the Fermi level, and states are counted down to −12 eV, or −17 for Zn 3d. A shell may have gaps between its marks, so its centre is a mean and needn't be a level. Weight in a distant band can pull a mark far out, and the centre too.", "Densities of states are of both spins, and are converged to about 5%, except beside narrow peaks and in dips. Those at the Fermi level are averaged over about 0.1 eV, so beside a steep edge they take in its tail.", "The rest of the states lies in shells that aren't named, such as most elements' outer s, or in no orbital, as between the atoms. Most metals' empty p shells aren't projected on, so their neighbours' counts and shares take in part of that weight.", "These states are calculated without spin–orbit coupling, which would split Au 5d and Pt 5d."], "values": {"filled_shells": {"Zn 3d": {"electrons_per_atom": 10.0, "centre_eV": -6.6, "lower_mark_eV": -7.5, "upper_mark_eV": -5.4}, "Pt 5d": {"electrons_per_atom": 7.8, "centre_eV": -4.76, "lower_mark_eV": -8.6, "upper_mark_eV": -2.1}, "Au 5d": {"electrons_per_atom": 8.8, "centre_eV": -5.94, "lower_mark_eV": -9.0, "upper_mark_eV": -3.4}, "O 2p": {"electrons_per_atom": 4.9, "centre_eV": -5.7, "lower_mark_eV": -8.9, "upper_mark_eV": -2.6}}, "states_at_the_fermi_level_per_eV_per_atom": 0.25, "mean_states_per_eV_per_atom_in_ranges_from_the_fermi_level": {"−1.5 to 0 eV": 0.078, "−0.3 to 0 eV": 0.22, "0 to 0.3 eV": 0.35, "0 to 1.5 eV": 0.38}, "shares_at_the_fermi_level_percent": {"Pt 5d": 43, "O 2p": 32, "Au 5d": 10, "the rest": 15}, "states_at_the_fermi_level_per_eV_per_atom_of_its_element": {"Zn 3d": 0.004, "Pt 5d": 0.54, "Au 5d": 0.25, "O 2p": 0.14}}, "structure": {"cell": {"a": 7.059, "b": 10, "c": 3.295}, "sites": [["Zn", "2a", 0, 0, 0], ["Pt", "4f", 0.25, 0.25, 0.5], ["Au", "2b", 0.5, 0, 0], ["O", "4j", 0, 0.1472, 0.5], ["O", "8p", 0.211, 0.3685, 0]], "relaxed_in": "r²SCAN", "starting_structure": "a calculated one, made by putting other elements into a structure from the Materials Project or the Crystallography Open Database and relaxing it with the learned potential PET-OMat"}, "ground_state": {"method": "r²SCAN", "program": "our DFT code", "energy_above_hull_meV_per_atom": 72, "magnetic_order": "none"}, "notes_on_the_results": {"notes": ["Within 1.5 eV of the Fermi level the density of states, per eV and atom and averaged over about 0.1 eV, is highest (0.48) at +1.20 eV. Unaveraged, it is under 0.002, as in a gap or a very light band, from about −1.13 to −0.48 eV."]}, "run_times": {"this_property": ["Our DFT code, r²SCAN single point with density of states (10 atoms, 396 k-points, 2,880-point k-mesh for the density of states): 20 s on 16 vCPUs (AMD EPYC)."]}}